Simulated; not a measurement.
{"formula": "KLaTe2", "space_group": "R-3m", "property": "point defect", "of": {"defect": "interstitial H"}, "method": {"name": "r²SCAN+rVV10 supercell at one k-point, searched from several starting structures in PBEsol, corrected for its size, and set against HSE06's band edges", "program": "VASP 6.6.1, with our DFT code for the band edges and the permittivity, and pydefect 0.10.1 for the correction", "known_error": "Hydrogen's levels were 0.07 eV from measured ones on average in eight semiconductors; formation energies were 0.5 eV off for Schottky and Frenkel pairs, nearly all in halides, and a like calculation of neutral oxygen vacancies was 0.8 eV off."}, "notes": ["Charges from +1 to −1 were calculated, in a supercell of 48 atoms whose images lie 12.7 Å apart. There, at one mean-value k-point, away from Γ, VASP relaxed ten defect structures with PBEsol, and then, with r²SCAN+rVV10, the best at each charge that the defect held. A relaxation stops, often at its first step in the second functional, once it is predicted to gain under 4 meV more in the first or 8 meV in the second, and that gain is counted. One that runs out of steps may have up to 50 meV left. The size correction (after Kumagai and Oba) uses a static permittivity of 7.5 to 13.7 by axis.", "H₂ is taken as no richer than at 1000 K and 1 bar, and all else is at 0 K.", "Only its likeliest places were calculated, so a lower one may have been missed. Only the nearest neighbours are listed, so longer bonds may be left out.", "The remaining notes are on the crystal's structure and ground state.", "The gap in r²SCAN+rVV10 is typically 20 to 30% too narrow, by our tests.", "With spin–orbit coupling a gap in r²SCAN+rVV10 is usually too narrow, so it needn't be nearer the real one than the gap without."], "caution": "Some of these results are doubtful; see the notes after them.", "structure": {"cell": {"a": 4.686, "c": 24.219}, "sites": [["K", "3a", 0, 0, 0], ["La", "3b", 0, 0, 0.5], ["Te", "6c", 0, 0, 0.2402]], "relaxed_in": "r²SCAN+rVV10", "starting_structure": "a measured one from the Crystallography Open Database"}, "values": {"host_band_gap_eV": 2.2, "stable_charges": [1, -1], "transition_levels": [{"charges": "+1/-1", "above_valence_band_eV": 0.99, "below_conduction_band_eV": 1.22}], "formation_energy_with_fermi_level_at_valence_band_top_eV": {"+1": 0.84, "-1": 2.82}, "formation_energy_with_fermi_level_in_mid_gap_eV": 1.72, "growth_for_these_energies": {"favours_the_defect": "most", "chemical_potentials_from_elements_at_0_K_eV": {"H": -0.71}, "in_equilibrium_with": ["H₂ gas at 1000 K and 1 bar"]}}, "ground_state": {"method": "r²SCAN+rVV10", "program": "our DFT code", "energy_above_hull_meV_per_atom": 0, "magnetic_order": "none"}, "notes_on_the_results": {"notes": ["Aligned by the mean electrostatic potential, HSE06's valence-band top lies 0.18 eV below r²SCAN+rVV10's, and its conduction-band bottom 0.11 eV above r²SCAN+rVV10's, whose gap is 1.91 eV with the supercell's settings. These values leave out spin–orbit coupling, which narrows the ground state's gap by 0.25 eV. Unless it is said below, a deep level stays put while those edges move, so its depth changes by that edge's shift.", "The level (+1/−1) takes more than one electron at once (negative U), and there the charge 0 lies 0.17 eV higher with its hole self-trapped (and its self-interaction taken out).", "At a charge of +1, it has 1 Te at 1.72 Å. At a charge of −1, it has 3 La at 2.47 Å and 1 Te at 2.84 Å.", "The following capture's numbers are only for information, and aren't settled, since one of its two states is never stable. At a charge of 0 the defect can capture an electron from the conduction-band bottom, which frees 1.38 eV. The atoms then move, by 5.2 amu^½ Å in mass-weighted distance, and give 0.76 eV to phonons, so the emission peaks at 0.63 eV. Of that relaxation, 0.13 eV is the correction for the cell's size, mostly for the ions' polarisation beyond it. The motion and its forces are only those within the cell. By the forces that set off that motion, the phonons' mean energy is 56 meV, and so the Huang–Rhys factor is 13. That makes the band 0.49 eV wide at half its height in the cold, and 0.55 eV at 300 K. The two states' parabolas cross 0.13 eV up, which is the classical barrier to capture without light. Any error in HSE06's gap passes into these energies. This capture is at the level (0/−1), 0.82 eV above the valence-band top and 1.38 eV below the conduction-band bottom. That isn't among the levels above, since the state at a charge of 0 misses being stable by 0.17 eV where it comes nearest. In that state the hole traps itself. 34% of its orbital is on one Te, with 15% on one H and 25% in all on three La nearby. The Te's 3 bonds to La, of 3.28 Å, lengthen by 0.02 Å, and its 3 bonds to K, of 3.37 Å, lengthen by 0.10 Å. Of the atoms that hold it, one H and one Te close from 2.84 to 2.29 Å.", "Much of the conduction-band bottom lies on La, whose 4f levels r²SCAN+rVV10 misplaces, so the defect's levels are less sure than usual.", "With the Fermi level at the valence-band top, the formation energy is 2.00 eV at a charge of 0. By these runs that charge is never stable."]}, "run_times": {"this_property": ["Our DFT code, r²SCAN single point, 2 runs (4 atoms): 5 s (64 k-points) and 7 s (256 k-points) on 4 vCPUs (AMD EPYC).", "Our DFT code, r²SCAN single point with band energies, 2 runs (4 atoms, 64 k-points): 5 s (bands at 13 k-points) and 7 s (bands at 48 k-points) on 4 vCPUs (AMD EPYC).", "Our DFT code, HSE06 single point with band energies (4 atoms, 64 k-points, bands at 1 k-point): 24 s on 16 vCPUs (AMD EPYC).", "Our DFT code, r²SCAN single point with band energies (4 atoms, 108 k-points, bands at 4 k-points): 6 s on 4 vCPUs (AMD EPYC).", "Our DFT code, r²SCAN DFPT Γ-point phonons, permittivity and Born charges with their ground state (4 atoms, 108 k-points, further k-points of its own for the field's response): 29 s on 4 vCPUs (AMD EPYC).", "pydefect, finite-size charge corrections, 15 runs: 2 to 3 s each on 4 vCPUs (AMD EPYC), summing to 36 s.", "Its runs, timed or not, include those on the perfect crystal, and any on an element, but not those behind its hull of competing phases."]}}